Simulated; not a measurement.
{"material": "amorphous SiO₂/largely crystalline HfO₂ with an oxide layer of 75% Y and 25% Li", "family": "dipole layers between amorphous silica and largely crystalline hafnia", "design": {"dopant": "Li", "codopant": "Y", "share": 75}, "added_cations_1e14_per_cm2": {"Li": 1.81, "Y": 5.44}, "method": "Learned potentials made this structure. NEP89 quenched the two films, and PET-MAD relaxed them, and then, with every mass set to 25 u, melted the middle of the stack at 5000 K, held it at 3200 K for 4.5 ps, cooled it to 1400 K in 9 ps and then to 100 K, and relaxed it. r²SCAN at 500 eV (PAW, Γ point, dipole correction) then relaxed it for up to 12 steps, towards 0.12 eV/Å. Atoms tagged 0 stayed where the potentials put them, and those tagged 2 moved as one body. The undoped stacks' and crystalline oxides' values were calculated beforehand in the DFT code, with the same PAW files. A threshold shift is the vacuum step of a blank, which is the same stack with a layer of HfO₂, less this stack's.", "check_against_measurements": "This method missed its check: for six elements, differences between mean shifts were 0.32 V off, where 0.25 was allowed and predicting no change gives 0.44. That supports a large change's direction, and not its size. The other quantities are unchecked. No measured shift was compared for Li. Measured with Y alone, in other stacks: −0.14 V for 0.1 nm of its oxide, and −0.22 V for 0.7 nm (Zheng et al., IEEE Transactions on Electron Devices, 2022).", "limits": "There is no silicon channel, gate metal or fixed charge, and the layer was put at the interface by hand. The potentials have no explicit long-range electrostatics. PET-MAD's energies favour large dipoles more than r²SCAN's do, so it probably exaggerates differences between layers. The slab's free faces can set its gap. The melt's height is fixed by an assumed volume for each oxide, which the added thickness mostly repeats.", "note": "This is one small glass. Its step scatters from glass to glass by 0.6 to 1.2 V, depending on the layer, so only the mean of many is a prediction. A state's shares are as the DFT code divides it among the atoms, and another division would give other shares.", "zero_of_the_shifts": "The blank only adds HfO₂ to HfO₂, which should shift nothing, yet its vacuum step lies 0.26 ± 0.05 V from that of the stack with no layer, for an unknown cause. So the zero of these shifts is unsure by about that much, and those from the blank were mostly more negative than the measured ones.", "threshold_shift_of_all_cells_V": {"mean": -0.529, "standard_error": 0.073, "cells": 128, "mean_from_the_stack_with_no_layer": -0.265}, "r2SCAN": {"vacuum_step_hafnia_less_silica_eV": -1.671, "slab_gap_eV": 3.759, "highest_filled_state_shares": {"O": 0.93, "Si": 0.0, "Hf": 0.01, "Y": 0.05, "Li": 0.01}, "lowest_empty_state_shares": {"O": 0.4, "Si": 0.0, "Hf": 0.6, "Y": 0.0, "Li": 0.0}, "threshold_shift_V": 0.5, "largest_force_left_eV_per_angstrom": 0.055, "dopants": {"Li": {"effective_coordination_number": 3.02, "oxygen_bond_angstrom": 1.966, "share_of_its_oxygens_on_Si": 0.33, "share_of_its_oxygens_on_Hf": 0.5}, "Y": {"effective_coordination_number": 4.57, "oxygen_bond_angstrom": 2.2, "share_of_its_oxygens_on_Si": 0.5, "share_of_its_oxygens_on_Hf": 0.4}}, "Si_O_Si_bridges": 44, "oxygens_on_one_Si": 8, "O_O_bonds": 0}, "structure_from_the_learned_potentials": {"cell_angstrom": [10.5, 10.5, 29.0], "elements": "O O O O O Si Si O O O O O O O Si O O Si O O O Si Si Si Si O O Si O O O Si O Si O O O O O O O Si O O O Si O Si O O Si Si O O Si O Si O O Si Si O O O Si O Si O O Si O Si Hf Hf Hf Hf Hf O O O O Hf O O Hf O Hf Hf Hf O O O O Hf O Hf O O O O O O O O O O O O O O O Hf Hf O Hf O Hf O O O Hf O Hf O O O O Hf O Hf O Hf Hf Hf O O O O O O O O O Hf Y O Li O Y O O O Y O Y O O Y O O Y Li", "tags": "111011110011111000011110100010110000011011011000010000010010110001100001212121212122212122111222111222212211211212212212111122111111212212212211111111111111111111", "positions_angstrom": [[0.091, 7.933, 12.388], [1.916, 7.379, 10.562], [2.118, 4.542, 10.177], [6.349, 4.383, 5.913], [6.908, 8.824, 9.593], [1.19, 6.765, 11.932], [3.331, 3.841, 10.99], [1.616, 0.784, 12.24], [3.03, 7.819, 6.266], [0.044, 4.913, 8.644], [0.089, 0.446, 9.995], [6.796, 1.789, 12.947], [5.475, 7.495, 11.4], [6.972, 5.334, 11.559], [3.013, 10.39, 12.153], [4.617, 9.996, 6.434], [5.6, 1.878, 5.92], [1.66, 4.864, 8.7], [2.139, 3.711, 7.668], [0.258, 5.377, 11.793], [2.155, 6.584, 13.179], [5.731, 1.142, 11.923], [2.436, 8.64, 9.61], [7.954, 4.515, 6.178], [6.565, 8.669, 11.188], [3.749, 8.804, 8.614], [10.024, 2.492, 7.599], [2.183, 3.877, 6.047], [6.026, 2.141, 10.582], [4.959, 3.397, 7.993], [9.572, 10.43, 12.249], [10.44, 4.092, 12.739], [3.728, 3.622, 5.617], [8.817, 10.15, 6.314], [9.662, 0.844, 5.582], [1.021, 2.878, 5.452], [1.15, 9.013, 8.612], [6.875, 4.807, 17.962], [6.271, 6.333, 9.243], [2.187, 6.271, 8.105], [2.876, 3.49, 12.47], [5.777, 5.993, 10.763], [5.723, 0.973, 8.392], [9.505, 8.599, 10.181], [2.909, 9.77, 10.676], [6.803, 7.678, 8.464], [1.872, 5.429, 5.638], [10.202, 9.527, 9.096], [5.679, 7.827, 7.295], [3.881, 6.529, 19.915], [5.149, 3.364, 6.365], [10.038, 2.383, 5.971], [9.385, 9.998, 7.815], [8.171, 4.303, 7.793], [5.798, 0.552, 6.81], [3.69, 2.522, 10.01], [9.48, 3.697, 8.541], [8.848, 3.365, 5.431], [6.056, 10.116, 11.603], [4.233, 8.568, 7.1], [9.403, 8.833, 11.795], [10.409, 2.537, 12.036], [7.244, 10.468, 6.43], [8.555, 5.945, 5.661], [9.135, 7.288, 6.38], [4.533, 4.953, 10.83], [5.064, 2.265, 9.18], [8.223, 7.359, 7.739], [0.26, 7.228, 6.558], [1.817, 6.752, 6.593], [8.934, 8.699, 5.579], [0.158, 0.971, 11.527], [1.03, 1.337, 23.132], [5.407, 4.827, 19.468], [3.624, 3.087, 22.048], [10.272, 8.331, 19.462], [8.873, 6.587, 22.024], [6.784, 1.424, 17.879], [2.508, 4.836, 21.752], [6.347, 10.068, 19.584], [7.753, 4.838, 21.74], [3.018, 3.083, 17.804], [4.995, 3.091, 23.521], [7.437, 10.081, 23.558], [6.289, 1.336, 23.144], [9.099, 10.103, 19.913], [3.625, 6.589, 22.045], [7.96, 3.084, 18.093], [8.871, 10.087, 22.023], [2.182, 3.085, 23.569], [10.446, 8.52, 15.17], [6.556, 8.355, 17.752], [3.065, 9.454, 13.401], [6.29, 4.837, 23.141], [10.24, 3.087, 23.499], [1.034, 4.834, 23.134], [8.113, 10.236, 15.938], [8.095, 6.537, 15.991], [1.678, 4.489, 18.492], [5.034, 1.343, 21.562], [5.035, 8.337, 21.561], [7.438, 6.587, 23.555], [2.18, 6.587, 23.561], [2.171, 10.012, 16.238], [7.754, 8.336, 21.737], [10.282, 1.34, 21.543], [6.577, 3.085, 19.736], [9.475, 3.093, 19.731], [10.282, 8.341, 21.544], [9.14, 8.455, 17.848], [8.17, 3.131, 16.044], [6.291, 8.334, 23.139], [7.773, 6.67, 17.95], [7.438, 3.088, 23.557], [1.034, 8.338, 23.132], [4.17, 4.851, 17.845], [3.623, 10.09, 22.044], [4.994, 10.09, 23.516], [3.837, 10.131, 19.935], [2.179, 10.088, 23.565], [2.835, 10.26, 18.077], [9.092, 6.574, 19.827], [5.383, 1.4, 19.47], [9.329, 1.173, 17.859], [10.241, 6.588, 23.499], [4.994, 6.589, 23.521], [4.149, 1.297, 17.835], [5.197, 8.317, 19.411], [3.654, 8.325, 18.021], [2.783, 6.368, 18.026], [3.985, 3.076, 19.855], [10.5, 5.007, 19.383], [8.871, 3.088, 22.024], [10.48, 1.196, 19.435], [2.506, 1.339, 21.749], [10.282, 4.835, 21.546], [9.427, 4.892, 17.741], [2.509, 8.341, 21.751], [5.032, 4.842, 21.562], [1.646, 1.674, 18.469], [10.238, 10.093, 23.498], [7.753, 1.336, 21.746], [2.327, 6.459, 16.139], [7.702, 10.084, 17.983], [7.715, 3.44, 11.544], [1.074, 6.851, 19.095], [8.6, 8.261, 15.398], [4.171, 1.062, 12.342], [10.491, 10.265, 16.297], [10.458, 1.356, 14.822], [2.774, 3.064, 15.891], [0.972, 9.831, 18.865], [1.979, 8.162, 14.769], [0.751, 4.16, 14.149], [9.296, 4.884, 15.479], [8.904, 4.094, 13.318], [8.985, 3.152, 9.935], [1.932, 2.242, 14.146], [6.38, 6.647, 19.59], [7.886, 8.397, 12.132], [8.312, 1.487, 14.66], [2.394, 5.214, 14.552]]}, "structure_after_r2SCAN": {"cell_angstrom": [10.5, 10.5, 29.0], "elements": "O O O O O Si Si O O O O O O O Si O O Si O O O Si Si Si Si O O Si O O O Si O Si O O O O O O O Si O O O Si O Si O O Si Si O O Si O Si O O Si Si O O O Si O Si O O Si O Si Hf Hf Hf Hf Hf O O O O Hf O O Hf O Hf Hf Hf O O O O Hf O Hf O O O O O O O O O O O O O O O Hf Hf O Hf O Hf O O O Hf O Hf O O O O Hf O Hf O Hf Hf Hf O O O O O O O O O Hf Y O Li O Y O O O Y O Y O O Y O O Y Li", "tags": "111011110011111000011110100010110000011011011000010000010010110001100001212121212122212122111222111222212211211212212212111122111111212212212211111111111111111111", "positions_angstrom": [[-0.041, 7.873, 12.355], [1.892, 7.462, 10.579], [2.179, 4.586, 10.165], [6.349, 4.383, 5.913], [6.869, 8.862, 9.554], [1.145, 6.795, 11.912], [3.415, 3.874, 10.922], [1.676, 0.503, 12.367], [3.03, 7.819, 6.266], [0.044, 4.913, 8.644], [0.171, 0.398, 10.006], [6.829, 1.807, 12.91], [5.426, 7.543, 11.348], [6.994, 5.471, 11.683], [3.156, 10.303, 12.108], [4.617, 9.996, 6.434], [5.6, 1.878, 5.92], [1.66, 4.864, 8.7], [2.139, 3.711, 7.668], [0.286, 5.368, 11.717], [2.15, 6.61, 13.117], [5.722, 1.197, 11.92], [2.44, 8.681, 9.6], [7.954, 4.515, 6.178], [6.499, 8.735, 11.142], [3.749, 8.804, 8.614], [10.024, 2.492, 7.599], [2.183, 3.877, 6.047], [6.003, 2.186, 10.567], [4.959, 3.397, 7.993], [9.595, 10.45, 12.238], [10.608, 3.991, 12.569], [3.728, 3.622, 5.617], [8.817, 10.15, 6.314], [9.662, 0.844, 5.582], [1.021, 2.878, 5.452], [1.15, 9.013, 8.612], [7.362, 4.797, 17.778], [6.353, 6.33, 9.266], [2.187, 6.271, 8.105], [3.074, 3.589, 12.439], [5.824, 6.046, 10.779], [5.723, 0.973, 8.392], [9.446, 8.623, 10.155], [2.961, 9.864, 10.582], [6.803, 7.678, 8.464], [1.872, 5.429, 5.638], [10.202, 9.527, 9.096], [5.679, 7.827, 7.295], [4.351, 6.523, 19.686], [5.149, 3.364, 6.365], [10.038, 2.383, 5.971], [9.385, 9.998, 7.815], [8.171, 4.303, 7.793], [5.798, 0.552, 6.81], [3.67, 2.512, 9.978], [9.48, 3.697, 8.541], [8.848, 3.365, 5.431], [5.951, 10.178, 11.508], [4.233, 8.568, 7.1], [9.347, 8.854, 11.763], [10.828, 2.497, 11.848], [7.244, 10.468, 6.43], [8.555, 5.945, 5.661], [9.135, 7.288, 6.38], [4.654, 4.923, 10.723], [5.052, 2.258, 9.165], [8.223, 7.359, 7.739], [0.26, 7.228, 6.558], [1.817, 6.752, 6.593], [8.934, 8.699, 5.579], [0.307, 0.882, 11.54], [1.535, 1.32, 22.904], [5.885, 4.804, 19.242], [4.13, 3.071, 21.819], [10.738, 8.312, 19.225], [9.378, 6.57, 21.796], [7.224, 1.378, 17.677], [3.013, 4.819, 21.523], [6.81, 10.038, 19.392], [8.258, 4.821, 21.511], [3.467, 3.07, 17.59], [5.5, 3.075, 23.292], [7.943, 10.065, 23.329], [6.795, 1.319, 22.915], [9.581, 10.086, 19.69], [4.131, 6.572, 21.816], [8.414, 3.039, 17.902], [9.376, 10.07, 21.795], [2.687, 3.068, 23.34], [10.951, 8.501, 15.073], [6.971, 8.349, 17.531], [3.506, 9.23, 13.176], [6.795, 4.82, 22.912], [10.745, 3.07, 23.271], [1.539, 4.818, 22.906], [8.542, 10.192, 15.75], [8.503, 6.529, 15.796], [2.168, 4.47, 18.35], [5.54, 1.327, 21.334], [5.54, 8.321, 21.332], [7.944, 6.571, 23.327], [2.686, 6.571, 23.332], [2.61, 10.15, 15.971], [8.259, 8.32, 21.508], [10.787, 1.324, 21.314], [7.045, 3.051, 19.521], [9.944, 3.073, 19.535], [10.788, 8.324, 21.316], [9.563, 8.426, 17.644], [8.472, 3.07, 15.866], [6.796, 8.318, 22.911], [8.207, 6.683, 17.745], [7.943, 3.072, 23.329], [1.539, 8.322, 22.903], [4.648, 4.81, 17.627], [4.128, 10.074, 21.815], [5.499, 10.074, 23.287], [4.3, 10.124, 19.689], [2.684, 10.071, 23.336], [3.278, 10.267, 17.82], [9.561, 6.552, 19.594], [5.83, 1.371, 19.24], [9.772, 1.187, 17.657], [10.746, 6.572, 23.27], [5.499, 6.572, 23.292], [4.604, 1.298, 17.59], [5.632, 8.31, 19.17], [4.071, 8.319, 17.768], [3.245, 6.322, 17.825], [4.463, 3.055, 19.641], [10.951, 4.983, 19.141], [9.376, 3.071, 21.796], [10.943, 1.181, 19.215], [3.012, 1.323, 21.521], [10.787, 4.819, 21.318], [9.907, 4.792, 17.492], [3.014, 8.324, 21.522], [5.538, 4.825, 21.333], [2.127, 1.657, 18.304], [10.743, 10.076, 23.269], [8.259, 1.32, 21.517], [2.81, 6.358, 15.95], [8.147, 10.056, 17.789], [7.649, 3.534, 11.512], [1.512, 6.832, 18.824], [9.098, 8.226, 15.246], [4.158, 1.124, 12.383], [10.903, 10.305, 16.072], [10.714, 1.388, 14.626], [3.062, 3.075, 15.71], [1.404, 9.813, 18.563], [2.478, 8.124, 14.712], [0.92, 4.124, 13.977], [9.579, 4.801, 15.27], [9.077, 3.829, 13.15], [9.003, 3.188, 9.968], [2.198, 2.231, 13.993], [6.833, 6.649, 19.373], [7.81, 8.508, 12.105], [8.558, 1.442, 14.465], [2.615, 5.166, 14.295]]}, "run_times": ["melt and quench of 2 cells with the learned potential PET-MAD, 64 runs (162 atoms): 1,920 to 5,790 s each on 4 vCPUs (AMD EPYC, Intel Xeon).", "r²SCAN relaxation, 128 runs (162 atoms): 92 to 1,271 s each on 16 vCPUs (AMD EPYC, Intel Xeon).", "HSE06 single point, 4 runs (162 atoms): 438 to 804 s each on 16 vCPUs (AMD EPYC, Intel Xeon)."]}